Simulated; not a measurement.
{"material": "amorphous SiO₂/largely crystalline HfO₂ with an oxide layer of 75% Ag and 25% C", "family": "dipole layers between amorphous silica and largely crystalline hafnia", "design": {"dopant": "C", "codopant": "Ag", "share": 75}, "added_cations_1e14_per_cm2": {"Ag": 5.44, "C": 1.81}, "method": "Learned potentials made this structure. NEP89 quenched the two films, and PET-MAD relaxed them, and then, with every mass set to 25 u, melted the middle of the stack at 5000 K, held it at 3200 K for 4.5 ps, cooled it to 1400 K in 9 ps and then to 100 K, and relaxed it. r²SCAN at 500 eV (PAW, Γ point, dipole correction) then relaxed it for up to 12 steps, towards 0.12 eV/Å. Atoms tagged 0 stayed where the potentials put them, and those tagged 2 moved as one body. The undoped stacks' and crystalline oxides' values were calculated beforehand in the DFT code, with the same PAW files. A threshold shift is the vacuum step of a blank, which is the same stack with a layer of HfO₂, less this stack's. In trials with C alone, no chain of bonds joined the silica to the hafnia in 12 of 16 cells. The shift of such a cell is that of two separate faces with the oxide between them, and not of a bonded gate stack. About half of the carbon was free CO₂.", "check_against_measurements": "This method missed its check: for six elements, differences between mean shifts were 0.32 V off, where 0.25 was allowed and predicting no change gives 0.44. That supports a large change's direction, and not its size. The other quantities are unchecked. No measured shift was compared for Ag. No measured shift was compared for C.", "limits": "There is no silicon channel, gate metal or fixed charge, and the layer was put at the interface by hand. The potentials have no explicit long-range electrostatics. PET-MAD's energies favour large dipoles more than r²SCAN's do, so it probably exaggerates differences between layers. The slab's free faces can set its gap. The melt's height is fixed by an assumed volume for each oxide, which the added thickness mostly repeats.", "note": "This is one small glass. Its step scatters from glass to glass by 0.6 to 1.2 V, depending on the layer, so only the mean of many is a prediction. A state's shares are as the DFT code divides it among the atoms, and another division would give other shares.", "zero_of_the_shifts": "The blank only adds HfO₂ to HfO₂, which should shift nothing, yet its vacuum step lies 0.26 ± 0.05 V from that of the stack with no layer, for an unknown cause. So the zero of these shifts is unsure by about that much, and those from the blank were mostly more negative than the measured ones.", "threshold_shift_of_all_cells_V": {"mean": -0.906, "standard_error": 0.093, "cells": 125, "mean_from_the_stack_with_no_layer": -0.631}, "r2SCAN": {"vacuum_step_hafnia_less_silica_eV": -1.371, "slab_gap_eV": 2.802, "highest_filled_state_shares": {"O": 0.4, "Si": 0.0, "Hf": 0.03, "C": 0.0, "Ag": 0.57}, "lowest_empty_state_shares": {"O": 0.47, "Si": 0.06, "Hf": 0.04, "C": 0.01, "Ag": 0.42}, "threshold_shift_V": -0.2, "largest_force_left_eV_per_angstrom": 0.108, "dopants": {"Ag": {"effective_coordination_number": 2.81, "oxygen_bond_angstrom": 2.284, "share_of_its_oxygens_on_Si": 0.5, "share_of_its_oxygens_on_Hf": 0.56}, "C": {"effective_coordination_number": 2.89, "oxygen_bond_angstrom": 1.28, "share_of_its_oxygens_on_Si": 0.17, "share_of_its_oxygens_on_Hf": 0.67}}, "Si_O_Si_bridges": 46, "oxygens_on_one_Si": 5, "O_O_bonds": 0}, "structure_from_the_learned_potentials": {"cell_angstrom": [10.5, 10.5, 29.0], "elements": "O Si Si O O Si Si O O Si O O O O O O Si Si O O O O O Si O O O O O Si O O Si Si Si O O O O O Si O Si O O Si O Si O O O O O O Si Si Si O Si O Si O O O O O Si Si Si O O O O O O O Hf O O Hf Hf O Hf O Hf O O Hf O O O Hf O O Hf O Hf O O Hf O O O O Hf O O O Hf Hf O O O Hf O Hf O Hf O O O Hf O Hf O Hf O O O Hf O O Hf O O Hf O Hf O O O Hf O O C Ag O O O O O Ag Ag Ag Ag O O C Ag", "tags": "011101101001001000001100111100000101100011010011010001100011010011011000122121121211212112122221111211222212211222212111211221121211122122112122111111111111111", "positions_angstrom": [[3.617, 1.126, 7.441], [0.295, 1.216, 11.626], [0.293, 4.205, 12.148], [7.609, 0.86, 10.073], [2.63, 7.328, 5.615], [6.709, 6.57, 11.695], [3.27, 0.708, 11.188], [6.095, 4.151, 5.852], [7.073, 6.491, 13.258], [1.507, 3.139, 6.237], [9.418, 0.23, 6.068], [1.877, 8.046, 10.09], [2.141, 4.634, 5.998], [0.182, 6.115, 6.06], [6.129, 2.948, 10.242], [10.441, 2.784, 5.905], [6.279, 2.517, 6.042], [1.749, 6.162, 6.391], [7.219, 9.412, 6.92], [8.988, 1.961, 7.991], [3.304, 9.609, 11.4], [10.229, 2.666, 12.064], [2.459, 2.173, 5.341], [8.832, 9.543, 7.021], [8.455, 4.465, 15.187], [3.376, 7.13, 12.159], [6.004, 8.04, 11.332], [1.098, 8.439, 12.623], [9.32, 8.074, 6.625], [2.61, 7.685, 8.71], [4.846, 8.746, 6.382], [6.202, 2.205, 7.641], [6.778, 5.261, 6.842], [7.756, 7.583, 14.315], [9.443, 6.507, 6.996], [10.376, 1.139, 10.063], [10.311, 5.249, 10.958], [1.699, 2.822, 7.832], [9.465, 6.393, 8.628], [7.808, 2.2, 5.59], [10.034, 8.782, 12.292], [5.528, 5.853, 10.74], [3.26, 8.761, 6.158], [9.726, 7.942, 10.924], [5.09, 1.649, 5.325], [9.194, 1.832, 6.367], [2.883, 1.473, 9.827], [2.406, 8.257, 11.638], [9.324, 9.931, 8.52], [7.948, 6.158, 10.78], [3.969, 6.852, 9.024], [2.619, 8.9, 7.636], [6.53, 4.688, 8.342], [9.982, 10.423, 12.269], [6.477, 1.583, 11.082], [3.077, 2.262, 8.468], [6.088, 8.315, 7.288], [6.265, 6.781, 6.797], [9.449, 6.448, 10.276], [1.888, 1.096, 12.015], [3.602, 1.123, 5.81], [7.042, 1.594, 12.554], [8.343, 5.433, 6.498], [1.749, 6.509, 7.998], [6.48, 8.515, 14.781], [8.95, 8.353, 13.452], [5.746, 3.326, 8.719], [9.017, 0.876, 9.22], [5.24, 7.338, 9.985], [5.972, 8.356, 8.92], [3.092, 10.142, 5.308], [4.138, 3.494, 8.568], [3.78, 0.867, 18.575], [0.343, 7.994, 21.669], [0.392, 9.745, 23.624], [8.453, 6.999, 15.65], [1.758, 9.743, 22.149], [8.972, 0.486, 16.252], [9.184, 1.461, 18.611], [7.007, 2.736, 22.167], [0.244, 7.782, 19.412], [5.595, 0.991, 21.679], [0.2, 0.701, 19.648], [3.658, 4.476, 18.196], [9.598, 4.487, 23.259], [9.469, 3.852, 17.547], [8.45, 9.741, 23.689], [10.121, 2.107, 16.881], [3.636, 9.708, 16.173], [8.118, 4.486, 21.88], [9.523, 9.498, 19.197], [7.006, 6.237, 22.167], [3.193, 9.741, 23.683], [8.452, 6.24, 23.689], [1.757, 2.742, 22.146], [6.63, 9.822, 20.02], [5.874, 7.895, 19.574], [1.607, 3.221, 16.89], [6.502, 0.911, 17.838], [7.01, 9.738, 22.162], [1.174, 0.907, 17.791], [4.491, 6.343, 19.63], [5.636, 2.736, 23.639], [5.591, 4.486, 21.681], [1.756, 6.243, 22.148], [2.873, 7.993, 21.865], [1.673, 6.427, 19.888], [8.121, 7.988, 21.875], [9.597, 7.989, 23.259], [5.544, 4.566, 19.481], [1.843, 4.255, 12.307], [5.592, 7.982, 21.68], [8.451, 2.736, 23.692], [9.599, 0.99, 23.258], [5.637, 6.235, 23.64], [8.023, 10.242, 17.897], [0.341, 4.492, 21.667], [5.632, 1.245, 19.582], [10.044, 2.94, 14.913], [6.756, 8.486, 17.716], [0.394, 2.742, 23.624], [2.809, 2.664, 18.606], [6.821, 2.82, 20.039], [4.34, 4.49, 23.261], [5.636, 9.739, 23.63], [3.04, 6.432, 18.214], [9.442, 6.614, 18.458], [2.875, 0.991, 21.863], [6.657, 4.92, 17.829], [4.34, 7.989, 23.261], [4.355, 2.862, 19.879], [6.921, 6.26, 20.085], [5.133, 8.444, 16.392], [2.871, 4.495, 21.865], [0.393, 6.24, 23.625], [2.668, 9.812, 17.886], [0.346, 0.996, 21.667], [4.341, 0.989, 23.259], [1.4, 2.511, 19.96], [1.498, 8.069, 17.772], [8.124, 0.989, 21.872], [8.372, 5.46, 17.15], [3.194, 2.742, 23.676], [3.194, 6.244, 23.68], [9.444, 4.021, 14.556], [2.912, 5.949, 13.863], [4.157, 8.535, 18.492], [1.572, 9.686, 19.923], [4.178, 6.802, 16.51], [9.883, 4.712, 13.52], [4.889, 0.997, 11.339], [8.123, 0.951, 14.271], [6.024, 9.913, 12.978], [0.216, 7.302, 15.971], [9.705, 4.311, 19.75], [2.424, 4.332, 15.17], [1.548, 5.473, 16.886], [1.88, 4.388, 16.266], [3.485, 4.772, 11.056]]}, "structure_after_r2SCAN": {"cell_angstrom": [10.5, 10.5, 29.0], "elements": "O Si Si O O Si Si O O Si O O O O O O Si Si O O O O O Si O O O O O Si O O Si Si Si O O O O O Si O Si O O Si O Si O O O O O O Si Si Si O Si O Si O O O O O Si Si Si O O O O O O O Hf O O Hf Hf O Hf O Hf O O Hf O O O Hf O O Hf O Hf O O Hf O O O O Hf O O O Hf Hf O O O Hf O Hf O Hf O O O Hf O Hf O Hf O O O Hf O O Hf O O Hf O Hf O O O Hf O O C Ag O O O O O Ag Ag Ag Ag O O C Ag", "tags": "011101101001001000001100111100000101100011010011010001100011010011011000122121121211212112122221111211222212211222212111211221121211122122112122111111111111111", "positions_angstrom": [[3.617, 1.126, 7.441], [0.478, 1.304, 11.547], [0.622, 4.308, 11.962], [7.709, 0.934, 10.133], [2.63, 7.328, 5.615], [6.962, 6.605, 11.619], [3.417, 0.894, 11.252], [6.095, 4.151, 5.852], [7.294, 6.524, 13.206], [1.507, 3.139, 6.237], [9.418, 0.23, 6.068], [1.902, 8.242, 10.025], [2.141, 4.634, 5.998], [0.182, 6.115, 6.06], [6.177, 3.02, 10.237], [10.441, 2.784, 5.905], [6.279, 2.517, 6.042], [1.749, 6.162, 6.391], [7.219, 9.412, 6.92], [8.988, 1.961, 7.991], [3.442, 9.802, 11.373], [10.463, 2.805, 11.873], [2.459, 2.173, 5.341], [8.832, 9.543, 7.021], [8.784, 4.557, 14.929], [3.879, 7.401, 11.535], [6.344, 8.089, 11.29], [1.411, 8.363, 12.54], [9.32, 8.074, 6.625], [2.61, 7.685, 8.71], [4.846, 8.746, 6.382], [6.202, 2.205, 7.641], [6.778, 5.261, 6.842], [8.078, 7.627, 14.144], [9.443, 6.507, 6.996], [10.483, 1.14, 10.008], [10.691, 5.344, 10.768], [1.699, 2.822, 7.832], [9.465, 6.393, 8.628], [7.808, 2.2, 5.59], [10.34, 8.793, 12.175], [5.739, 5.902, 10.737], [3.26, 8.761, 6.158], [9.93, 7.976, 10.832], [5.09, 1.649, 5.325], [9.194, 1.832, 6.367], [2.968, 1.525, 9.852], [2.631, 8.423, 11.45], [9.324, 9.931, 8.52], [8.242, 6.043, 10.87], [3.969, 6.852, 9.024], [2.619, 8.9, 7.636], [6.53, 4.688, 8.342], [10.307, 10.429, 12.196], [6.606, 1.721, 11.118], [3.077, 2.262, 8.468], [6.088, 8.315, 7.288], [6.265, 6.781, 6.797], [9.65, 6.464, 10.232], [2.044, 1.269, 12.069], [3.602, 1.123, 5.81], [7.229, 1.872, 12.552], [8.343, 5.433, 6.498], [1.749, 6.509, 7.998], [6.904, 8.693, 14.536], [9.301, 8.348, 13.328], [5.746, 3.326, 8.719], [9.082, 0.886, 9.218], [5.167, 7.398, 10.134], [5.972, 8.356, 8.92], [3.092, 10.142, 5.308], [4.138, 3.494, 8.568], [4.275, 1.044, 18.141], [0.876, 8.187, 21.249], [0.925, 9.939, 23.204], [8.797, 7.082, 15.472], [2.291, 9.937, 21.729], [9.451, 0.588, 15.916], [9.657, 1.622, 18.247], [7.54, 2.93, 21.748], [0.738, 7.96, 19.017], [6.128, 1.185, 21.259], [0.686, 0.872, 19.253], [4.112, 4.656, 17.793], [10.131, 4.681, 22.84], [9.973, 4.001, 17.182], [8.983, 9.934, 23.27], [10.577, 2.238, 16.512], [4.036, 9.893, 15.76], [8.651, 4.68, 21.461], [10.036, 9.665, 18.827], [7.54, 6.431, 21.747], [3.726, 9.935, 23.264], [8.985, 6.434, 23.269], [2.29, 2.936, 21.727], [7.175, 10.024, 19.598], [6.355, 8.074, 19.172], [2.084, 3.382, 16.454], [6.983, 1.076, 17.422], [7.543, 9.932, 21.743], [1.648, 1.076, 17.388], [4.971, 6.54, 19.186], [6.17, 2.93, 23.22], [6.124, 4.68, 21.261], [2.289, 6.437, 21.729], [3.406, 8.187, 21.445], [2.177, 6.601, 19.486], [8.654, 8.182, 21.456], [10.13, 8.183, 22.839], [5.986, 4.739, 19.09], [2.169, 4.334, 12.16], [6.125, 8.176, 21.261], [8.984, 2.93, 23.273], [10.132, 1.184, 22.838], [6.17, 6.429, 23.22], [8.48, 10.374, 17.567], [0.874, 4.686, 21.248], [6.12, 1.436, 19.164], [10.407, 3.078, 14.591], [7.222, 8.65, 17.352], [0.927, 2.936, 23.205], [3.297, 2.828, 18.16], [7.302, 2.996, 19.622], [4.873, 4.684, 22.842], [6.169, 9.933, 23.21], [3.493, 6.598, 17.792], [9.945, 6.778, 18.111], [3.408, 1.185, 21.443], [7.061, 5.01, 17.442], [4.873, 8.183, 22.842], [4.824, 3.034, 19.461], [7.413, 6.454, 19.655], [5.535, 8.662, 16.066], [3.404, 4.689, 21.446], [0.926, 6.434, 23.206], [3.115, 10.004, 17.491], [0.879, 1.19, 21.248], [4.874, 1.183, 22.84], [1.928, 2.679, 19.545], [1.972, 8.236, 17.374], [8.656, 1.183, 21.453], [8.802, 5.575, 16.886], [3.727, 2.936, 23.256], [3.727, 6.437, 23.261], [9.786, 4.162, 14.294], [3.659, 6.107, 13.458], [4.633, 8.747, 18.087], [2.091, 9.884, 19.519], [4.604, 7.002, 16.074], [10.238, 4.9, 13.3], [5.014, 1.179, 11.459], [8.297, 1.1, 14.165], [6.398, 9.956, 12.684], [0.632, 7.406, 15.565], [10.462, 4.477, 19.272], [3.03, 4.484, 14.789], [2.015, 5.633, 16.431], [2.396, 4.541, 15.836], [3.938, 4.581, 11.071]]}, "run_times": ["melt and quench of 2 cells with the learned potential PET-MAD, 64 runs (159 atoms): 2,135 to 7,452 s each on 4 vCPUs (AMD EPYC, Intel Xeon).", "r²SCAN relaxation, 126 runs (159 atoms): 114 to 886 s each on 16 vCPUs (AMD EPYC, Intel Xeon).", "HSE06 single point, 4 runs (159 atoms): 567 to 666 s each on 16 vCPUs (AMD EPYC, Intel Xeon)."]}